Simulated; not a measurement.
{"step": "(CH3)3CNH* → (CH3)3CN* + H*", "face": "Mo(110)", "about": "Part of a network of reactions for the thermal atomic layer deposition of Mo on itself. The slab was cut from the crystal at rev-vdW-DF2's lattice (a = 3.149 Å), and is 6.7 Å thick, with its lowest 50% of atoms held. In rev-vdW-DF2's tests of this slab with Cl, CO and an adatom, a finer k-mesh than the energies' moved an energy of adsorption by up to 0.03 eV (1.5%), a wider cell (where the site was the same) by 0.02 eV (0.8%), and more held layers by 0.02 eV (0.9%), where the percentages are of those energies' mean size. ", "method": "Plane-wave PAW DFT in our DFT code. rev-vdW-DF2 made the structures and vibrations, from starts that learned potentials proposed, and r²SCAN+rVV10, optB88-vdW and RPBE are single points on those structures. optB88-vdW is close kin to rev-vdW-DF2, so their agreement shows little, and RPBE has no dispersion, so it binds large fragments too weakly. A star marks what is adsorbed. Each fragment is alone in its cell on a clean face, where a film that grows is crowded and rough. Energies are electronic, with no zero-point energy unless they say so. The slab is Mo64, with its lowest 32 atoms held, in a cell of 1.12 nm² by 25 Å, with a dipole correction. Its k-mesh is 2×2 shifted for structures and 3×3 for energies, which are extrapolated from a Gaussian smearing of 0.2 eV. Each energy had a search for lower electronic states. rev-vdW-DF2's also tested for a magnet, and the other methods have spin only where it found one. Wavenumbers are with the slab held still, so by the reduced mass the stretch of a bond to one of its atoms is too low, by up to about half where that atom is much the lighter. Reactants and products are each at their lowest found, and apart, from runs that aren't among those timed here. Atoms count as bonded within 1.22 times the sum of their covalent radii plus 0.1 Å, and hollows of different stacking aren't told apart.", "search": "The learned potential PET-MAD began 18 scans and 40 guesses with the bonds half made, and refined the lowest, which it also tried at 24 other places. DFT tried 2 of the lowest paths, and a lower one may exist. Moves between sites and conformers are taken to be faster than the step. One calculator jumped between all these structures, which is the likely cause of any warning on its trajectory's energy.", "known_errors": ["Against 15 barriers of small molecules on Ru, Rh, Ir and NiAl, derived from measurements (three are those of functionals that match molecular beams, one of them RPBE), the mean absolute error was 0.41 eV (46% of the mean size) in rev-vdW-DF2, 0.50 (55%) in r²SCAN+rVV10, 0.35 (39%) in optB88-vdW and 0.16 (18%) in RPBE. On average rev-vdW-DF2 put the 7 from the gas 0.56 eV (77%) too low, the 5 splittings on the surface 0.29 eV (31%) too low and the 3 recombinations 0.28 eV (22%) too high. In rev-vdW-DF2, 29 differences between them of over 0.2 eV (0.87 on average) were 58% off, and 86% had the right sign. So rev-vdW-DF2 missed our pass mark (0.2 eV and 25%, with differences under 50% off and 85% right in sign). RPBE met it. Trends between faces are barely tested. No measured case had a halogen, a precursor or a large ligand, or was on Mo or a silicide.", "A random 162 steps were searched again on PET-MAD alone, about three times as hard and from another seed. In rev-vdW-DF2 its top was over 0.1 eV lower (about 14% of a typical barrier) in 24, and that much higher in 11. Only 10 of the lower ones were converged saddles that lead to the products, and those were at most 0.5 eV lower.", "As a test of the program alone, VASP made r²SCAN+rVV10 single points on the same structures for 1099 steps of smaller fragments without spin. Its barriers differed from our DFT code's by a mean 0.004 eV (0.6% of their mean size), and by at most 0.03."], "outcome": "The top is a saddle that was converged on DFT's forces, with a negative curvature along its mode. DFT relaxations from its two sides gave the structures before and after it. Those could stop at 0.05 eV/Å, so either may be a shelf and no true minimum.", "top_above_the_reactants_eV": {"rev-vdW-DF2": 0.32, "r²SCAN+rVV10": 0.32, "optB88-vdW": 0.36, "RPBE": 0.35, "range": "0.04 eV, 12% of their mean size (0.04 eV without RPBE)"}, "reaction_energy_eV": {"rev-vdW-DF2": -1.12, "r²SCAN+rVV10": -1.22, "optB88-vdW": -1.13, "RPBE": -1.04, "range": "0.18 eV, 16% of their mean size (0.10 eV without RPBE)", "signs": "agree"}, "rates": {"about": "By transition-state theory, at kT/h over the highest in free energy of the top and the two sides, with no tunnelling, diffusion or count of equivalent paths. Where two fragments meet, a constant is per site, and is to be multiplied by both coverages. The adsorbate's atoms vibrate harmonically on a rigid slab, with imaginary modes and those under 50 cm⁻¹ raised to that, which understates the entropy of what is loosely bound.", "°C": [200, 300, 400], "forward": {"rev-vdW-DF2_zero_point_change_to_the_top_eV": -0.16, "rev-vdW-DF2_prefactor_over_the_top_at_300_°C_per_s": "1.6e+13", "log10_rate_constant_per_s": {"rev-vdW-DF2": [11.5, 11.9, 12.1], "r²SCAN+rVV10": [11.5, 11.9, 12.1], "optB88-vdW": [11.1, 11.5, 11.8], "RPBE": [11.2, 11.6, 11.9], "range": [0.4, 0.4, 0.3], "range_without_RPBE": [0.4, 0.4, 0.3]}}, "backward": {"rev-vdW-DF2_zero_point_change_to_the_top_eV": -0.03, "rev-vdW-DF2_prefactor_over_the_top_at_300_°C_per_s": "1.1e+13", "log10_rate_constant_per_s": {"rev-vdW-DF2": [-2.0, 0.7, 2.6], "r²SCAN+rVV10": [-3.0, -0.2, 1.8], "optB88-vdW": [-2.5, 0.3, 2.2], "RPBE": [-1.5, 1.1, 2.9], "range": [1.5, 1.3, 1.1], "range_without_RPBE": [1.0, 0.9, 0.8]}}}, "in_rev-vdW-DF2": {"apart": {"(CH3)3CNH*": "N to 2 Mo", "(CH3)3CN*": "N to 3 Mo", "H*": "H to 3 Mo"}, "along_the_path": {"before": {"eV_against_the_top_on_the_structures_mesh": -0.27, "parting_N14–H15_Å": 1.03, "bonded": "N to 2 Mo"}, "top": {"eV_against_the_top_on_the_structures_mesh": 0.0, "parting_N14–H15_Å": 1.27, "bonded": "N to 3 Mo; H to 2 Mo"}, "after": {"eV_against_the_top_on_the_structures_mesh": -1.37, "parting_N14–H15_Å": 2.82, "bonded": "N to 3 Mo; H to 3 Mo"}}, "at_the_top": {"bonds_to_the_slab_Å": {"N14–Mo(s)": [2.09, 2.25, 2.28], "H15–Mo(s)": [2.01, 2.06]}, "own_bonds_Å": {"C1–C5": 1.53, "C5–C6": 1.53, "C5–C10": 1.53, "C5–N14": 1.51, "N14–H15": 1.27}, "bader_charge_e": -0.79, "bader_charges_e": {"C1": 0.01, "C5": 0.32, "C6": 0.01, "C10": 0.01, "N14": -1.15}, "work_function_eV": {"clean": 4.84, "with_it": 4.26}, "d_band_centre_of_the_bonded_atoms_when_clean_eV": -0.21, "largest_move_of_a_slab_atom_Å": 0.1, "wavenumbers_cm-1": "947i 21 58 74 180 199 236 244 289 295 352 366 475 478 564 719 769 866 902 903 932 1008 1010 1148 1201 1203 1319 1339 1341 1369 1412 1415 1421 1435 1441 1451 2913 2917 2925 2979 2983 2990 3001 3005 3015", "structure_Å": "C1 0.00 0.00 3.40; H2 0.09 -0.03 4.50; H3 0.70 -0.74 2.98; H4 0.30 1.00 3.05; C5 -1.44 -0.30 2.98; C6 -2.39 0.74 3.60; H7 -3.43 0.54 3.30; H8 -2.12 1.75 3.27; H9 -2.33 0.69 4.69; C10 -1.84 -1.71 3.44; H11 -1.17 -2.47 3.00; H12 -1.78 -1.79 4.53; H13 -2.87 -1.94 3.12; N14 -1.53 -0.24 1.48; H15 -2.58 0.44 1.24; Mo(s) -3.08 -1.10 0.05; Mo(s) -0.30 -1.14 0.05; Mo(s) -1.26 1.48 0.06"}}, "run_times": ["a search for a fragment's poses with the learned potential PET-MAD (79 atoms): 316 s on 16 vCPUs (AMD EPYC).", "a search for a step's saddles with the learned potential PET-MAD (79 atoms): 324 s on 16 vCPUs (AMD EPYC).", "rev-vdW-DF2 search for a saddle and its ends in our DFT code, with the learned potential PET-MAD choosing the steps (79 atoms): 638 s on 16 vCPUs (AMD EPYC).", "rev-vdW-DF2 relaxation of a slab in our DFT code (64 atoms): 29 s on 16 vCPUs (AMD EPYC).", "rev-vdW-DF2 single point on a slab in our DFT code, with a search for lower electronic states, 3 runs (64 to 79 atoms): 20 to 281 s each on 16 vCPUs (AMD EPYC).", "r²SCAN+rVV10 single point on a slab in our DFT code, with a search for lower electronic states, 2 runs (64 to 79 atoms): 166 to 185 s each on 16 vCPUs (AMD EPYC).", "optB88-vdW single point on a slab in our DFT code, with a search for lower electronic states, 2 runs (64 to 79 atoms): 41 to 51 s each on 16 vCPUs (AMD EPYC).", "RPBE single point on a slab in our DFT code, with a search for lower electronic states, 2 runs (64 to 79 atoms): 38 to 45 s each on 16 vCPUs (AMD EPYC).", "rev-vdW-DF2 force constants of an adsorbate by finite differences in our DFT code, 3 runs (79 atoms): 425 to 494 s each on 16 vCPUs (AMD EPYC)."]}